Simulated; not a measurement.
{"formula": "BaZnO2", "space_group": "Pnma", "property": "effective masses", "method": {"name": "r²SCAN without spin–orbit coupling or phonons, as the bare bands' conductivity masses, averaged over each edge's carriers at 300 K", "program": "The DFT code and BoltzTraP2 26.3.1", "known_error": "We have no test on bands as narrow as its holes', whose masses depend strongly on the functional, and whose real carriers often hop as small polarons, while in our tests the electrons' masses of 12 semiconductors were 8% off HSE06's."}, "notes": ["A carrier's mass is the harmonic mean over directions.", "The distance to the next band is the least at one k-point, among the states within 0.1 eV of the edge.", "Coordinates of k are in the reciprocal axes of the conventional cell.", "The remaining notes are on the crystal's structure and ground state.", "The gap in r²SCAN is typically 20 to 30% too narrow, by our tests."], "caution": "The crystal's structure or ground state is in some doubt; see the notes after the results.", "values": {"electron_mass_mₑ": 0.45, "electron_masses_by_direction_mₑ": {"along a": 0.41, "along b": 0.47, "along c": 0.47}, "electron_density_of_states_mass_mₑ": 0.44, "effective_density_of_conduction_states_at_300_K_per_cm3": 7.3e+18, "conduction_bottom_at": "Γ", "distance_to_the_next_conduction_band_eV": 0.66, "hole_mass_mₑ": 3.5, "hole_masses_by_direction_mₑ": {"along b": 3.1, "along a": 3.1, "along c": 4.5}, "hole_density_of_states_mass_mₑ": 7.7, "effective_density_of_valence_states_at_300_K_per_cm3": 5.3e+20, "valence_top_at": "near k = (0.35, 0.18, 0)", "distance_to_the_next_valence_band_eV": 0.0}, "structure": {"cell": {"a": 6.021, "b": 3.486, "c": 12.434}, "sites": [["Ba", "4c", 0.0722, 0.25, 0.1576], ["Zn", "4c", 0.3946, 0.25, 0.9286], ["O", "4c", 0.2012, 0.25, 0.5129], ["O", "4c", 0.2497, 0.25, 0.7954]], "relaxed_in": "r²SCAN", "starting_structure": "a calculated one from the Alexandria database"}, "ground_state": {"method": "r²SCAN", "program": "dft", "energy_above_hull_meV_per_atom": 42, "magnetic_order": "none"}, "notes_on_the_results": {"notes": ["The remaining notes are on the crystal's structure and ground state.", "The crystal lies 42 meV per atom above another structure of this formula, a measured one (COD 1540010) in space group P3_121."]}, "run_times": {"this_property": ["r²SCAN single point with band energies, 2 runs (16 atoms, 32 k-points): 12 s (bands at 1 k-point) and 21 s (bands at 50 k-points) on 4 vCPUs (AMD EPYC).", "r²SCAN single point with band energies, 5 runs (16 atoms, 32 k-points): from 13 s (bands at 74 k-points) to 26 s (bands at 320 k-points) on 16 vCPUs (AMD EPYC), summing to 97 s.", "BoltzTraP2, band interpolation and Boltzmann transport (16 atoms, 10 bands, 598 irreducible k-points): 29 s on 4 vCPUs (AMD EPYC).", "Together these used 30 vCPU-minutes."]}}